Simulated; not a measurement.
{"formula": "Rh5Ir", "space_group": "C2/m", "property": "orbital make-up of the electronic states", "method": {"name": "r²SCAN, with Löwdin's projections of the states", "program": "our DFT code", "known_error": "In our tests on 61 crystals, our DFT code and VASP agreed within 0.05 eV on a centre and 1 point on a share nine times in ten, but another choice of orbitals often changes a share by 10 to 60% of itself, and typically moves a centre by 0.1 eV, or by 0.3 for an early metal's d and 0.7 for a metal's p."}, "notes": ["Our DFT code projects the states on free atoms' orbitals, made orthogonal by Löwdin's method, and our own script averages over energy, so counts and shares are approximate.", "A shell's centre is the mean energy of the middle 80% of its filled states, over all its element's atoms, and its marks are the means around their 10% and 90% points. Its count includes its share of the bonds, so a formally empty shell has one too.", "Energies are from the Fermi level, and states are counted down to −12 eV. A shell may have gaps between its marks, so its centre is a mean and needn't be a level. Weight in a distant band can pull a mark far out, and the centre too.", "Densities of states are of both spins, and are converged to about 5%, except beside narrow peaks and in dips. Those at the Fermi level are averaged over about 0.1 eV, so beside a steep edge they take in its tail.", "The rest of the states lies in shells that aren't named, such as most elements' outer s, or in no orbital, as between the atoms. Most metals' empty p shells aren't projected on, so their neighbours' counts and shares take in part of that weight.", "These states are calculated without spin–orbit coupling, which would split Ir 5d."], "values": {"filled_shells": {"Rh 4d": {"electrons_per_atom": 8.1, "centre_eV": -3.21, "lower_mark_eV": -5.8, "upper_mark_eV": -0.8}, "Ir 5d": {"electrons_per_atom": 7.8, "centre_eV": -3.69, "lower_mark_eV": -6.0, "upper_mark_eV": -0.8}}, "states_at_the_fermi_level_per_eV_per_atom": 1.16, "mean_states_per_eV_per_atom_in_ranges_from_the_fermi_level": {"−1.5 to 0 eV": 1.19, "−0.3 to 0 eV": 1.05, "0 to 0.3 eV": 1.33, "0 to 1.5 eV": 1.07}, "shares_at_the_fermi_level_percent": {"Rh 4d": 80, "Ir 5d": 16, "the rest": 5}, "states_at_the_fermi_level_per_eV_per_atom_of_its_element": {"Rh 4d": 1.11, "Ir 5d": 1.1}}, "structure": {"cell": {"a": 8.513, "b": 3.806, "c": 5.383, "beta": 108.44}, "sites": [["Rh", "2a", 0, 0, 0], ["Rh", "4i", 0.3332, 0, 0.6658], ["Rh", "4i", 0.3353, 0, 0.1683], ["Ir", "2c", 0, 0, 0.5]], "relaxed_in": "r²SCAN", "starting_structure": "a calculated one from the Alexandria database"}, "ground_state": {"method": "r²SCAN", "program": "our DFT code", "energy_above_hull_meV_per_atom": 2, "magnetic_order": "none"}, "notes_on_the_results": {"notes": ["Within 1.5 eV of the Fermi level the density of states, per eV and atom and averaged over about 0.1 eV, is highest (1.78) at +0.55 eV. Within 1.5 eV of the Fermi level it is lowest (0.23) at the upper end of that range."]}, "run_times": {"this_property": ["Our DFT code, r²SCAN single point with density of states (6 atoms, 700 k-points, 4,693-point k-mesh for the density of states): 30 s on 16 vCPUs (AMD EPYC)."]}}